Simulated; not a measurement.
{"formula": "Mn2Fe4Ga2C", "space_group": "P4/mmm", "property": "magnetic moments under pressure", "method": {"name": "r²SCAN, from cells of slightly less and more volume with the shape and atoms relaxed, at 0 K", "program": "dft", "known_error": "In our tests of r²SCAN on three strongly magnetic metals, the net moment's fall with pressure was within 12% of the measured one in two of them, but three times too small in YFe₂, and in 29 crystals whose d ln m/d ln V was 1 or more, another meta-GGA found no magnetic order in half, and typically differed by a factor of two in the rest."}, "notes": ["The remaining notes are on the crystal's structure and ground state.", "r²SCAN puts the magnetic metals Cr, Fe and Co too low in energy beside many of their compounds, so one that has been made can seem unstable, most of all where that element is among its competing phases.", "r²SCAN can give a metal moments that are too large, or that the real one lacks, and can choose the wrong order."], "structure": {"cell": {"a": 4.016, "c": 6.741}, "sites": [["Mn", "2e", 0, 0.5, 0.5], ["Fe", "2f", 0, 0.5, 0], ["Fe", "2g", 0, 0, 0.2147], ["Ga", "2h", 0.5, 0.5, 0.2347], ["C", "1b", 0, 0, 0.5]], "relaxed_in": "r²SCAN", "starting_structure": "a calculated one, made by putting other elements into a structure from the Materials Project or the Crystallography Open Database and relaxing it with the learned potential PET-OMat"}, "values": {"log_moment_slope_with_log_volume": 0.89, "hydrostatic_bulk_modulus_GPa": 130}, "ground_state": {"method": "r²SCAN", "program": "dft", "energy_above_hull_meV_per_atom": 42, "magnetic_order": "ferromagnetic"}, "notes_on_the_results": {"notes": ["With 2% less and more volume (steps of 0.02 in ln V), and the shape and atoms relaxed, in the same magnetic order, the pressure changes by +2.57 and −2.61 GPa, which is a bulk modulus of 130 GPa. Each 1% of volume changes a by 0.34% and c by 0.32%.", "The integral of the spin density's size, which is 2.09 μB per atom, changes by −1.97% when squeezed and by +1.59% when stretched, so d ln m/d ln V is 0.89. The net moment changes by −0.346 and +0.260 μB per formula unit."]}, "run_times": {"this_property": ["r²SCAN relaxation in a fixed cell, 5 runs (9 atoms, 810 k-points, spin-polarised): from 10 s to 17 s (both of those: 3 steps) on 16 vCPUs (AMD EPYC), summing to 69 s."]}}